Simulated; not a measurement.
{"formula": "SrAg2CuF6", "space_group": "P2_1/c", "property": "Bader charges", "method": {"name": "r²SCAN+U (U = 3 eV on Cu), with Bader's analysis of the density", "program": "our DFT code", "known_error": "In our tests on over 100 crystals, our DFT code's and VASP's mean charges of an element differed by 0.01 e in the median, and by about 0.3 e at most, in perchlorates, where our DFT code's match a calculation with all the electrons."}, "notes": ["A Bader charge is not an oxidation state: in a salt it's usually smaller, and in an alloy it also counts how the atoms share the space.", "Our own script averages the atoms' charges, and gives any maximum of the density on a bond between two like atoms of a non-metal or metalloid to those atoms.", "The remaining notes are on the crystal's structure and ground state.", "In our tests on five chlorides and bromides, the gap in r²SCAN with a U was up to 1.5 eV too narrow. We have tested no fluoride, whose gap may be several eV too narrow.", "r²SCAN+U can choose the wrong magnetic order, or give one to a crystal that really has none.", "Where Cu is beyond divalent, the gap and the moments can be false: r²SCAN with a U gave both to LaCuO₃, whose films are paramagnetic metals (Wang et al., arXiv:2504.07369, 2025)."], "caution": "The crystal's structure or ground state is in some doubt; see the notes after the results.", "values": {"mean_charges_e": {"Ag": 0.77, "Sr": 1.71, "Cu": 1.44, "F": -0.78}, "mean_basin_volumes_Å3": {"Ag": 19.5, "Sr": 16.6, "Cu": 9.0, "F": 13.7}}, "structure": {"cell": {"a": 5.782, "b": 5.846, "c": 10.073, "beta": 120.51}, "sites": [["Ag", "4e", 0.2794, 0.0519, 0.7582], ["Sr", "2a", 0, 0, 0], ["Cu", "2d", 0.5, 0, 0.5], ["F", "4e", 0.1295, 0.0675, 0.2638], ["F", "4e", 0.3059, 0.6844, 0.0685], ["F", "4e", 0.3982, 0.2292, 0.0706]], "relaxed_in": "r²SCAN+U (U = 3 eV on Cu)", "starting_structure": "a calculated one from the Alexandria database"}, "ground_state": {"method": "r²SCAN+U", "program": "our DFT code", "energy_above_hull_meV_per_atom": 70, "magnetic_order": "ferromagnetic", "kind_of_order_is_decided_in_this_method": false}, "notes_on_the_results": {"notes": ["The remaining notes are on the crystal's structure and ground state.", "The magnetic order is undecided, since the lowest states are too close to rank with confidence."]}, "run_times": {"this_property": ["Our DFT code, r²SCAN+U single point with Bader charges (20 atoms, 140 k-points, spin-polarised): 48 s on 16 vCPUs (AMD EPYC)."]}}